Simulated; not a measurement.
{"formula": "Ag2BiZnF8", "space_group": "P2/m", "property": "refractive index and optical absorption", "method": {"name": "r²SCAN by independent particles, moved to HSE06's gap, without excitons, local fields, phonons or spin–orbit coupling", "program": "dft", "known_error": "We have no test on magnets, and in our tests on 54 other crystals with direct gaps over 1.2 eV, it missed the refractive index measured below the gap by 3% on average."}, "notes": ["The onsets share the error of HSE06's gap. We have no test on such magnets, and in our tests on 44 magnetic insulators of 3d metals HSE06 missed the measured gap by 0.7 eV on average.", "Coordinates of k are in the reciprocal axes of the conventional cell.", "The remaining notes are on the crystal's structure and ground state.", "r²SCAN can choose the wrong magnetic order, or give one to a crystal that really has none."], "caution": "Some of these results are doubtful; see the notes after them.", "structure": {"cell": {"a": 4.47, "b": 7.002, "c": 5.442, "beta": 96.62}, "sites": [["Ag", "2i", 0, 0.2665, 0], ["Bi", "1g", 0.5, 0, 0.5], ["Zn", "1h", 0.5, 0.5, 0.5], ["F", "2m", 0.0495, 0, 0.2465], ["F", "2n", 0.1122, 0.5, 0.275], ["F", "4o", 0.4127, 0.2672, 0.7218]], "relaxed_in": "r²SCAN", "starting_structure": "a calculated one from the Alexandria database"}, "values": {"refractive_index_at_long_wavelengths": 2.85, "electronic_permittivity": 8.1, "refractive_index_at_589_nm": 1.64, "refractive_index_at_589_nm_by_polarisation": {"along b": 1.26, "at 14° from a": 1.69, "at 21° from c": 1.9}, "birefringence_at_long_wavelengths": 2.512, "birefringence_at_589_nm": 0.642, "abbe_number": null, "onset_of_direct_absorption_at_1_per_μm_eV": 0.58, "onset_above_band_gap_eV": 0.13, "onset_of_direct_absorption_at_10_per_μm_eV": 0.59, "direct_absorption_at_589_nm_per_μm": 1.1, "efficiency_of_an_ideal_solar_cell_0.5_μm_thick_by_direct_absorption_percent": 8.9}, "ground_state": {"method": "r²SCAN", "program": "dft", "energy_above_hull_meV_per_atom": 78, "magnetic_order": "ferromagnetic", "kind_of_order_is_decided_in_this_method": false}, "notes_on_the_results": {"notes": ["Every transition is moved up by 0.32 eV, which makes the least direct gap 0.58 eV, as in HSE06. The band gap in HSE06 is 0.45 eV, and without phonons nothing is absorbed between the two.", "The transition across r²SCAN's least direct gap, at the zone-boundary point k = (0.5, 0.5, −0.5), is weak: its Kane energy 2|p|²/m is 0.14 eV, as a mean over polarisations. No transition at that point up to 3.0 eV higher has a mean Kane energy of 1 eV. But absorption is strong just above that gap, so the transition across the least direct gap doesn't describe the edge.", "Some polarisation reaches 1 per μm at 0.58 eV, and each has done so by 1.81 eV. But they don't all reach it at once until 4.48 eV.", "Up to 8 eV, the mean ε₂, smoothed, has peaks of 17 at 0.7 eV, 0.34 at 1.7 eV and 1.3 at 4.0 eV.", "Light of 589 nm lies above the direct gap, so the index there is the real part of a complex one, which we haven't tested and which can change fast with the wavelength. The mean index rises by 0.1424 from 656 to 486 nm, for an Abbe number of 4.5, which doesn't count, since the crystal absorbs at or near those wavelengths.", "Sunlight (AM1.5G) offers 66.8 mA/cm² above the band gap of 0.45 eV, of which a film 500 nm thick on a mirror, with no reflection at its front, absorbs 50.0 by direct transitions. With only the radiative loss of a perfect absorber with that gap, a film's efficiency would be 8.9%. That is as uncertain as the absorption near the edge.", "The shift exceeds the gap that it corrects, so the strength of the absorption near the edge is uncertain. Where that absorption is strong, the index is uncertain too, even at long wavelengths. In a magnet one shift for all transitions is crude, and those within an ion's own shell, which colour many such crystals, are missing. If p, d or f levels of Bi form a band edge, spin–orbit coupling mixes them, which can brighten a weak or forbidden transition, though not one that parity forbids, and can shrink the spread between polarisations.", "The remaining notes are on the crystal's structure and ground state.", "The magnetic order is undecided, since the lowest states are too close to rank with confidence.", "The gap depends on the order: in r²SCAN and on the same k-points, another state, with opposed spins and no net moment, has a gap that is 0.10 eV wider.", "Without a U, the gap in r²SCAN of a compound with moments on an open d shell can be several times too narrow."]}, "run_times": {"this_property": ["HSE06 single point with band energies, 2 runs (12 atoms, 40 k-points, bands at 5 k-points, spin-polarised): 34 to 41 s each on 16 vCPUs (AMD EPYC).", "PBEsol+U single point, 2 runs (12 atoms, 20 k-points, spin-polarised): 8 to 12 s each on 4 vCPUs (AMD EPYC).", "PBEsol+U search for the lowest filling of the orbitals (12 atoms, 20 k-points, spin-polarised, light settings): 10 s on 4 vCPUs (AMD EPYC).", "HSE06 single point with band energies (12 atoms, 40 k-points, bands at 5 k-points, spin-polarised): 2.2 min on 16 vCPUs (AMD EPYC).", "r²SCAN single point with independent-particle optics, 2 runs (12 atoms, 216 k-points, spin-polarised): 43 s (1 k-point for the optics, 15 empty bands) and 4.2 min (37 empty bands) on 16 vCPUs (AMD EPYC).", "Together these used 2.3 vCPU-hours."]}}